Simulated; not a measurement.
{"formula": "Cs3As2Cl9", "space_group": "P-3m1", "property": "lattice thermal conductivity", "of": {"temperature_K": 300}, "method": {"name": "the phonons' Boltzmann equation with three-phonon, four-phonon and isotope scattering, and wave-like tunnelling between branches, on forces from r²SCAN+rVV10", "program": "The DFT code, phono3py 4.13 and FourPhonon 1.3, with our own scripts for the force constants", "known_error": "In our test of r²SCAN near 300 K on 7 crystals with such strongly damped phonons, it was typically a factor of 1.4 from the measured value, and mostly too low."}, "notes": ["The crystal is taken as perfectly ordered, and any mixing of its elements on one kind of site, as in a solid solution, would usually lower the conductivity, and greatly if their masses differ widely.", "The conductivity is a mean over directions, for the perfect lattice as it is at 0 K, whether or not that survives to this temperature.", "The force constants were fitted to the forces in 86 randomly displaced supercells, with Born charges found by perturbation theory with r²SCAN.", "The strongest bonds set the cubic forces' share, which says little of a loosely held atom.", "The carriers' medians are weighted by the heat that each mode carries, and that of the free path needn't be the product of the other two. These medians follow whichever modes still carry the heat, so more scattering can raise them.", "Branches are counted from the lowest at each wavevector.", "The phonons' mesh has 567 wavevectors, and a listed mode's share of the heat is that of all its equivalent wavevectors together. The modes nearest Γ also stand for the longer waves that the mesh misses, so their shares, and those of the lowest frequencies, depend on the mesh.", "Tunnelling between branches is in the conductivity, and is left out of the shares of the heat and of the medians.", "An element's sites are numbered in the order in which the structure lists them.", "Wavevectors q are in the reciprocal axes of the conventional cell.", "The remaining notes are on the crystal's structure and ground state.", "The gap of a halide in r²SCAN+rVV10 is typically 25 to 35% too narrow, by our tests."], "caution": "Some of these results are doubtful; see the notes after them.", "values": {"conductivity_W_per_m_K": 0.52, "conductivity_by_axis_W_per_m_K": {"a": 0.53, "b": 0.53, "c": 0.49}, "isotopically_pure_conductivity_W_per_m_K": 0.52, "conductivity_in_100_nm_grains_W_per_m_K": 0.47, "conductivity_by_axis_within_one_100_nm_grain_W_per_m_K": {"a": 0.49, "b": 0.49, "c": 0.44}, "frequency_below_which_heat_is_carried_in_100_nm_grains_cm-1": {"50%": 32, "90%": 185}, "percent_of_heat_by_the_lowest_three_branches_in_100_nm_grains": 66, "lattice_thermal_diffusivity_mm2_per_s": 0.38, "isochoric_heat_capacity_MJ_per_m3_K": 1.35, "heat_carriers": {"median_free_path_nm": 7.1, "median_speed_km_per_s": 1.5, "median_lifetime_ps": 4.6, "percent_of_heat_capacity_that_carries_half_the_heat": 1.0}, "frequency_below_which_heat_is_carried_cm-1": {"50%": 29, "90%": 173}, "percent_of_heat_by_frequency_cm-1": {"0 to 25": 43, "25 to 50": 31, "50 to 75": 7, "75 to 100": 3, "100 to 125": 2, "125 to 150": 2, "150 to 175": 2, "175 to 200": 3, "200 to 225": 2, "225 to 250": 0, "over 250": 5}, "percent_of_heat_by_branch": {"1": 20, "2": 24, "3": 26, "4": 2, "5": 1, "6": 0, "7 to 42": 26}, "modes_that_carry_the_most_heat": [{"branch": 3, "at": "q = (1/9, 0, 0)", "equivalent_wavevectors": 6, "frequency_cm-1": 17, "speed_km_per_s": 2.9, "lifetime_ps": 13, "percent_of_heat": 5.8}, {"branch": 2, "at": "q = (1/9, 0, 0)", "equivalent_wavevectors": 6, "frequency_cm-1": 10, "speed_km_per_s": 1.7, "lifetime_ps": 29, "percent_of_heat": 4.7}, {"branch": 3, "at": "q = (0, 1/9, 1/7)", "equivalent_wavevectors": 6, "frequency_cm-1": 23, "speed_km_per_s": 2.8, "lifetime_ps": 8.8, "percent_of_heat": 3.2}, {"branch": 3, "at": "q = (1/9, 1/9, 1/7)", "equivalent_wavevectors": 12, "frequency_cm-1": 32, "speed_km_per_s": 2.5, "lifetime_ps": 5.2, "percent_of_heat": 2.6}, {"branch": 3, "at": "q = (1/9, 0, 1/7)", "equivalent_wavevectors": 6, "frequency_cm-1": 23, "speed_km_per_s": 2.8, "lifetime_ps": 6.8, "percent_of_heat": 2.4}, {"branch": 1, "at": "q = (1/9, 0, 0)", "equivalent_wavevectors": 6, "frequency_cm-1": 10, "speed_km_per_s": 1.6, "lifetime_ps": 16, "percent_of_heat": 2.4}, {"branch": 3, "at": "q = (0, 0, 1/7)", "equivalent_wavevectors": 2, "frequency_cm-1": 17, "speed_km_per_s": 3.1, "lifetime_ps": 12, "percent_of_heat": 2.2}, {"branch": 1, "at": "q = (1/9, 0, 1/7)", "equivalent_wavevectors": 6, "frequency_cm-1": 12, "speed_km_per_s": 1.4, "lifetime_ps": 18, "percent_of_heat": 1.7}], "heat_capacity_weighted_anharmonic_linewidth_percent_of_frequency": 6.6, "cubic_forces_at_classical_thermal_displacements_percent_of_harmonic": 24, "four_phonon_percent_of_heat_carrying_phonons_scattering": 12, "tunnelling_percent_of_conductivity": 32}, "structure": {"cell": {"a": 7.311, "c": 8.918}, "sites": [["Cs", "1a", 0, 0, 0], ["Cs", "2d", "1/3", "2/3", 0.3239], ["As", "2d", "1/3", "2/3", 0.8124], ["Cl", "3e", 0.5, 0, 0], ["Cl", "6i", 0.1782, 0.8218, 0.6697]], "relaxed_in": "r²SCAN+rVV10", "starting_structure": "a calculated one from the Materials Project"}, "ground_state": {"method": "r²SCAN+rVV10", "program": "dft", "energy_above_hull_meV_per_atom": 0, "magnetic_order": "none"}, "notes_on_the_results": {"notes": ["The conductivity would be 10% higher without four-phonon scattering, and unchanged in the relaxation-time approximation.", "Our own correction for the longest sound waves, which phono3py's mesh samples poorly, gives 9% of the conductivity.", "The grains' walls are taken to scatter every phonon. The conductivity in grains includes 0.17 W/(m K) of tunnelling, which was calculated again with the walls' scattering added to the modes' widths. The values by axis within one grain include tunnelling.", "Tunnelling isn't calculated again for the mean values without four-phonon scattering and with one isotope of each element, but is held at 0.17 W/(m K).", "By the fitted force constants, the lowest optical mode at Γ is 47 cm⁻¹, moving the atoms mostly perpendicular to c, with 82% of its kinetic energy on Cs (82% on Cs2) and 14% on Cl (14% on Cl2); and the lowest mode of the waves that double the cell, at A, is 21 cm⁻¹, moving the atoms mostly perpendicular to c, with 50% of its kinetic energy on Cs (26% on Cs2 and 24% on Cs1), 31% on Cl (16% on Cl2 and 15% on Cl1) and 19% on As. Under 40 cm⁻¹ the fit can be off by tens of cm⁻¹, and can hide a weak instability. A mode can be low because its atoms are heavy, so these shares needn't show which atom is held most loosely.", "At 300 K its phonons are strongly damped. Heat then also shifts their frequencies, which is left out, and can change the value by a third or more.", "A separate calculation of its harmonic spectrum, by frozen waves, found no imaginary mode at its own wavevectors.", "The remaining notes are on the crystal's structure and ground state.", "The crystal's relaxation began in space group P321 with 14 atoms in the primitive cell, and ended within 0.03 Å of the higher symmetry of space group P-3m1."]}, "run_times": {"this_property": ["Drawing of randomly displaced supercells: 1 s on 4 vCPUs (AMD EPYC).", "r²SCAN+rVV10 single point, 86 runs: from 6 s (56 atoms, 4 k-points) to 18 s (70 atoms, 6 k-points) on 16 vCPUs (AMD EPYC), summing to 15 min.", "r²SCAN+rVV10 single point, 4 runs (42 atoms, 2 k-points): 11 to 15 s each on 4 vCPUs (AMD EPYC), summing to 52 s.", "r²SCAN DFPT permittivity and Born charges with their ground state (14 atoms, 36 k-points, further k-points of its own for the field's response): 20 s on 16 vCPUs (AMD EPYC).", "phono3py and FourPhonon, phonon Boltzmann transport with three-phonon scattering and randomly sampled four-phonon processes, after a fit of force constants to given forces (14 atoms, 567 three-phonon q-points): 3.8 min on 16 vCPUs (AMD EPYC).", "Together these used 5.2 vCPU-hours."]}}